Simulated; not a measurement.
{"molecule": "ScEt2(OH)", "what": "The cross section and rate for the ionisation of diethyl(hydroxo)scandium by electrons, with its polarisability, in the gas", "formula": "C4H11OSc", "ligands": {"Et": "ethyl", "OH": "hydroxo"}, "about": "Each species is calculated as one molecule in vacuum, in its lowest form found. Molecules are chosen to fill series, and some have never been made.", "note": "ScEt2(OH) has 2 further Sc–C contacts at a bonding distance (2.58 Å) and 2 further Sc–H contacts at a bonding distance (2.21 Å).", "series": ["The ions of MEt2(OH), in the gas", "The ions of Sc(OH)X2, in the gas", "The ions of ScEt2X, in the gas", "The ions of ScEt₃₋ₙ(OH)ₙ, in the gas"], "method": {"structure": "The lowest form found of the neutral, a singlet, from starts that the learned potential OrbMol-v2 proposed. It was relaxed in ωB97X-D3(BJ), in PySCF.", "cross_section": "The binary-encounter-Bethe (BEB) model of Kim and Rudd (Phys. Rev. A 50, 3954), a formula with no fitted constant, on the binding and kinetic energies of Hartree–Fock orbitals from PySCF 2.15.1. Those are in def2-TZVP. The level with the largest share (99%) of the orbital that ωB97X-D3(BJ)'s ion lacks is moved to ωB97M-V's vertical ionisation energy, as is any that lies above that, and the others keep Hartree–Fock's energies, which are often too deep. The rates depend strongly on those levels, so they're rougher than the peak. It's the total over all the ions that a collision gives, but leaves out excitation followed by autoionisation. Orbitals of like energies are listed together. Atoms beyond Ne have that basis uncontracted, and SBKJC core potentials, after Huo and Kim (Chem. Phys. Lett. 319, 576). Ionisation from those cores is left out.", "on_G₀W₀'s_levels": "The same sum, on ωB97X-D3(BJ)'s orbitals in that basis, with their binding energies from PySCF's G₀W₀ (density-fitted, by analytic continuation), and with no level moved. Each estimates a band of the photoelectron spectrum, without spin–orbit coupling, though beyond about 20 eV a real band often breaks up into satellites. Levels that DFT puts deeper than 40 eV only keep DFT's energies, and are marked so. A level's make-up is Löwdin's, in the free atoms' orbitals.", "dipole_and_polarisability": "ωB97M-V without its VV10 term, in PySCF, with all electrons in x2c-TZVPPall and diffuse functions. The polarisability is the electronic part alone, from the dipole in small static fields."}, "checks_against_measurements": ["On 1 measured peak cross section of a transition metal's compound, BEB on Hartree–Fock's levels is off by 0.30 Å² (2.0%), but that is too few to judge. BEB on G₀W₀'s levels is off by 9.7%.", "The rates, and the cross sections away from the peak, aren't checked.", "On 23 measured first photoelectron bands of transition metals' compounds (mostly closed shells), G₀W₀ is off by a mean of 0.25 eV (2.6%) and at most 0.7 eV, which passes the limit of 5% that was set beforehand. Their deeper levels aren't checked.", "On 16 measured polarisabilities (of hydrides, halides, three metallocenes and OsO4), ωB97M-V is off by a mean of 0.31 Å³ (3.6%), which passes the limit of 6% that was set beforehand, as do its trends. It had no case like this one, so this counts as unchecked."], "vertical_ionisation_energy_eV": {"ωB97M-V": 8.07, "PBE0-D3(BJ)": 7.74, "r²SCAN-D4": 7.56, "B2GP-PLYP-D3(BJ)": 7.9, "CCSD(T)": 8.04}, "Hartree–Fock_orbitals_[binding_eV,kinetic_eV,electrons]": [[8.9, 35.6, 2, "moved to the ionisation energy"], [9.3, 31.7, 2], [12.7, 54.2, 4], [13.1, 29.3, 4], [13.9, 31.1, 4], [15.6, 26.8, 2], [16.3, 24.7, 6], [17.4, 54.4, 2], [22.1, 33.1, 4], [27.5, 34.6, 4], [33.9, 74.7, 2], [43.5, 56.5, 6], [71.1, 32.4, 2], [304.9, 435.9, 8], [558.0, 794.4, 2]], "BEB_cross_section_Å²": {"10 eV": 0.523, "12 eV": 1.25, "15 eV": 2.82, "20 eV": 6.41, "30 eV": 11.6, "50 eV": 15.9, "70 eV": 16.9, "100 eV": 16.5, "200 eV": 13.2, "500 eV": 7.76, "1000 eV": 4.71}, "its_peak": {"eV": 75, "Å²": 16.9}, "BEB_rate_coefficient_for_Maxwellian_electrons_m³_per_s": {"kT = 2 eV": {"value": 6.8e-16, "with_the_methods'_highest_and_lowest_ionisation_energies": [6.8e-16, 8.5e-16]}, "kT = 3 eV": {"value": 4.4e-15, "with_the_methods'_highest_and_lowest_ionisation_energies": [4.4e-15, 5e-15]}, "kT = 5 eV": {"value": 2.5e-14, "with_the_methods'_highest_and_lowest_ionisation_energies": [2.5e-14, 2.7e-14]}, "kT = 10 eV": {"value": 1.2e-13, "with_the_methods'_highest_and_lowest_ionisation_energies": [1.2e-13, 1.2e-13]}}, "on_G₀W₀'s_levels": {"G₀W₀_levels_[binding_eV,kinetic_eV,electrons,make-up]": [[8.1, 39.0, 2, "67% C 2p"], [8.5, 34.1, 2, "71% C 2p"], [11.1, 57.2, 4, "88% O 2p"], [12.3, 28.3, 4, "52% C 2p, 44% H 1s"], [13.0, 31.8, 4, "70% C 2p, 24% H 1s"], [14.6, 27.7, 2, "63% C 2p, 31% H 1s"], [15.1, 26.0, 4, "61% C 2p, 32% H 1s"], [15.4, 28.1, 2, "57% C 2p, 30% H 1s"], [15.8, 52.5, 2, "60% O 2p"], [19.6, 34.0, 4, "38% C 2s, 35% H 1s"], [23.9, 35.5, 4, "58% C 2s, 30% H 1s"], [29.1, 75.2, 2, "73% O 2s"], [37.8, 55.9, 6, "97% Sc 3p"], [60.7, 32.1, 2, "96% Sc 3s", "DFT's"], [279.1, 435.5, 8, "99% C 1s", "DFT's"], [521.7, 793.8, 2, "100% O 1s", "DFT's"]], "BEB_cross_section_Å²": {"10 eV": 0.67, "12 eV": 1.54, "15 eV": 3.65, "20 eV": 7.88, "30 eV": 13.7, "50 eV": 18.2, "70 eV": 19.1, "100 eV": 18.5, "200 eV": 14.7, "500 eV": 8.6, "1000 eV": 5.21}, "its_peak": {"eV": 72, "Å²": 19.1}, "BEB_rate_coefficient_for_Maxwellian_electrons_m³_per_s": {"kT = 2 eV": 8.6e-16, "kT = 3 eV": 5.5e-15, "kT = 5 eV": 3.1e-14, "kT = 10 eV": 1.4e-13}, "agreement": "Its first level, at 8.07 eV, is within 1% of ωB97M-V's vertical ionisation energy. Its peak is 13% above that on Hartree–Fock's levels, and its rate at kT = 3 eV is 26% above theirs."}, "in_ωB97M-V": {"dipole_moment_D": 1.67, "mean_polarisability_Å³": 13.7}, "atoms_in_ωB97X-D3(BJ)_Å": "Sc 0.000 0.000 0.000; C 0.587 -0.992 -2.303; C 0.639 -1.811 -1.010; H 0.049 0.006 -2.206; H 0.042 -1.459 -3.140; H 1.586 -0.702 -2.664; H -0.128 -2.604 -0.999; H 1.627 -2.265 -0.852; C -2.346 1.053 -0.171; C -1.973 0.027 0.903; H -1.588 1.147 -1.014; H -2.407 2.079 0.223; H -3.274 0.842 -0.726; H -2.521 -0.921 0.769; H -2.160 0.408 1.917; O 1.289 1.252 0.548; H 1.956 1.815 0.937", "run_times": ["ωB97X-D3(BJ) relaxations of a neutral species, with its vibrations, and its single points in four functionals and with spin–orbit coupling, and its ions at that structure, its Hartree–Fock orbitals and its dipole in small fields, in PySCF (17 atoms): 684 s on 8 vCPUs (AMD EPYC).", "ωB97X-D3(BJ) single points of a neutral and its cation, with the neutral's Hartree–Fock orbitals and G0W0 levels, in PySCF (17 atoms): 127 s on 4 vCPUs (AMD EPYC)."]}